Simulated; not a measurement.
{"formula": "HfMnGe", "space_group": "P-62m", "property": "magnetic moments under pressure", "method": {"name": "r²SCAN, from cells of slightly less and more volume with the shape and atoms relaxed, at 0 K", "program": "dft", "known_error": "In our tests of r²SCAN on three strongly magnetic metals, the net moment's fall with pressure was within 12% of the measured one in two of them, but three times too small in YFe₂, and in 29 crystals whose d ln m/d ln V was 1 or more, another meta-GGA found no magnetic order in half, and typically differed by a factor of two in the rest."}, "notes": ["r²SCAN can give V, Cr or Mn moments that are too large, or that the real metal lacks, and may then make it far too soft. In one test, on ten metals in which a third or more of the atoms were of those elements and had at least 1 μB, three bulk moduli were 24 to 43% below the measured ones, and the rest within 18%.", "The values leave out spin–orbit coupling.", "The remaining notes are on the crystal's structure and ground state.", "r²SCAN can give a metal moments that are too large, or that the real one lacks, and can choose the wrong order.", "r²SCAN's large moments on Mn made several metals' volumes over 5% too large in our tests."], "values": {"log_moment_slope_with_log_volume": 1.0, "hydrostatic_bulk_modulus_GPa": 125}, "structure": {"cell": {"a": 6.756, "c": 3.771}, "sites": [["Hf", "3f", 0.4122, 0, 0], ["Mn", "3g", 0.7521, 0, 0.5], ["Ge", "1a", 0, 0, 0], ["Ge", "2d", "1/3", "2/3", 0.5]], "relaxed_in": "r²SCAN", "starting_structure": "a calculated one from the Materials Project"}, "ground_state": {"method": "r²SCAN", "program": "dft", "energy_above_hull_meV_per_atom": 0, "magnetic_order": "ferromagnetic"}, "notes_on_the_results": {"notes": ["With 2% less and more volume (steps of 0.02 in ln V), and the shape and atoms relaxed, in the same magnetic order, the pressure changes by +2.60 and −2.41 GPa, which is a bulk modulus of 125 GPa. Each 1% of volume changes a by 0.35% and c by 0.30%.", "The integral of the spin density's size, which is 1.42 μB per atom, changes by −2.03% when squeezed and by +1.96% when stretched, so d ln m/d ln V is 1.00. The net moment changes by −0.047 and +0.042 μB per formula unit."]}, "run_times": {"this_property": ["r²SCAN relaxation in a fixed cell, 7 runs (9 atoms, 832 k-points, spin-polarised): from 24 s (1 step) to 45 s (4 steps) on 16 vCPUs, summing to 3.5 min."]}}